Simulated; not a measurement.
{"formula": "GdAgGe", "space_group": "P-62m", "property": "relaxed structure and ground state", "method": {"name": "BEEF-vdW", "program": "VASP 6.6.1", "in_general": "The crystal is relaxed with density functional theory in VASP, a plane-wave PAW code, using BEEF-vdW, a nonlocal van der Waals functional that was trained on molecules, solids and surfaces, with spin. DFT starts from a learned potential's guess (PET-MAD or PET-OMat) where that lies near the starting structure, and from the starting structure too where the guess goes far. A few collinear magnetic orders are tried wherever a moment survives, and the relaxation keeps the starting symmetry unless such an order lowers it. All this is at 0 K, for perfectly ordered crystals, without zero-point energy, spin–orbit coupling or a Hubbard U. VASP gives the energies, forces and stresses, and our own optimiser moves the atoms and the cell, with the stress corrected for the finite cutoff."}, "structure": {"cell": {"a": 7.306, "c": 4.282}, "sites": [["Gd", "3f", 0.4148, 0, 0], ["Ag", "3g", 0.7492, 0, 0.5], ["Ge", "1a", 0, 0, 0], ["Ge", "2d", "1/3", "2/3", 0.5]], "relaxed_in": "BEEF-vdW", "starting_structure": "a measured one from the Crystallography Open Database", "before_relaxation": {"space_group": "P-62m", "cell": {"a": 7.165, "c": 4.234}, "sites": [["Gd", "3f", 0.4167, 0, 0], ["Ag", "3g", 0.7513, 0, 0.5], ["Ge", "1a", 0, 0, 0], ["Ge", "2d", "1/3", "2/3", 0.5]]}}, "values": {"volume_Å3_per_atom": 21.99, "density_g_per_cm3": 8.5, "formation_energy_eV_per_atom": -0.61, "band_gap_eV": 0.0, "magnetic_order": "ferromagnetic", "net_spin_moment_μB_per_formula_unit": 7.02, "largest_atomic_spin_moment_μB": 6.95}, "measured": ["Measured at an unlisted temperature: a = 7.165 Å and c = 4.234 Å (Gibson et al., Journal of Alloys and Compounds, 1996; COD 1509361). The relaxed volume is 5.2% larger. In the measured cell, the relaxed fractional coordinates put every atom within 0.02 Å of its measured place."], "notes_on_the_results": {"notes": ["Relaxed GdAgGe: space group P-62m, 9 atoms in the primitive cell, 21.99 Å³ per atom, 8.50 g/cm³", "Neighbours: Gd has 5 Ge (1 at 3.03 and 4 at 3.07 Å), 6 Ag (2 at 3.25 and 4 at 3.40 Å) and 4 Gd at 3.81 Å. Ag has 4 Ge (2 at 2.79 and 2 at 2.82 Å), 2 Ag at 3.17 Å and 6 Gd (2 at 3.25 and 4 at 3.40 Å). Ge1 has 6 Ag at 2.82 Å and 3 Gd at 3.03 Å. Ge2 has 3 Ag at 2.79 Å and 6 Gd at 3.07 Å.", "Formation energy: −0.610 eV per atom, from hcp Gd (space group P6_3/mmc, antiferromagnetic in BEEF-vdW, unlike the real metal), fcc Ag (space group Fm-3m) and Ge (space group Fd-3m).", "Magnetism: undecided, since the lowest states are too close to rank with confidence. One has opposed spins and no net moment, and the results here are for another, which is ferromagnetic, with a net moment of 7.02 μB per formula unit (μ₀M = 1.240 T). The moments within atomic spheres, whose radii are about 0.4 of each atom's shortest bond and so grow with it, are Gd 6.95, Ge2 −0.04 μB.", "No state is clearly lower than this one, of those found from eight collinear starts. On the structure relaxed from parallel spins, rougher runs with fewer k-points give the states these energies in meV per Gd, by the share of Gd–Gd pairs that are opposed: 1/3 at 3.81 Å, none at 4.28 Å and 2/3 at 5.25 Å, −1.2; parallel, 0; 2/3 at 3.81 Å, none at 4.28 Å and 2/3 at 5.25 Å, +2.0; 2/3 at 3.81 Å, none at 4.28 Å and none at 5.25 Å, +2.3. With the full k-points, and relaxed only where that promised a gain, the best other state lies 1.0 meV per Gd lower. That is within these runs' error, and here parallel spins are shown. The list leaves out further states, from +3.9 up.", "Band gap (BEEF-vdW): none, as the valence and conduction bands overlap, by at least 0.40 eV. The density of states at the Fermi level, averaged over about 0.1 eV, is 0.13 per eV per atom. Its spin polarisation is 3%, in favour of the majority spin."]}, "run_times": {"this_calculation": ["VASP, BEEF-vdW single point, 6 runs (9 atoms, spin-polarised): from 2.1 min (45 k-points, light settings) to 47 min (324 k-points) on 16 vCPUs, summing to 73 min.", "VASP, BEEF-vdW single point, 7 runs (18 atoms, spin-polarised): from 7.2 min (144 k-points, light settings) to 18 min (162 k-points) on 32 vCPUs, summing to 79 min.", "The learned potential PET-OMat, finite-difference Hessian to precondition DFT's relaxation (9 atoms): 12 s on 4 vCPUs (AMD EPYC).", "VASP, BEEF-vdW relaxation (9 atoms, 112 k-points, spin-polarised, 4 steps): 13 min on 16 vCPUs (AMD EPYC).", "VASP, BEEF-vdW single point with band energies (9 atoms, 324 k-points, bands at 342 k-points, spin-polarised): 33 min on 16 vCPUs (Intel Xeon).", "Together these used 74 vCPU-hours."]}}